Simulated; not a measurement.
{"formula": "InIBr", "space_group": "C2", "property": "band gap", "method": {"name": "HSE06, without phonons or spin–orbit coupling, but for the values that name the coupling", "program": "dft", "known_error": "In our tests on 31 oxides and halides of Zn, Cd, Ga, In, Ge, Sn or Sb, HSE06's gap was nearly always narrower than the measured one, by 0.55 eV on average."}, "notes": ["HSE06's band edges were sought on its k-mesh, at points where the ground state's bands lie at or near their edges, and where its own levels pointed to a narrower gap. So a place that symmetry doesn't fix is usually taken from those bands, and is only rough.", "The change that spin–orbit coupling makes to the gap is from HSE06 made self-consistent with it.", "Coordinates of k are in the reciprocal axes of the conventional cell."], "caution": "The crystal's structure or ground state is in some doubt; see the notes after the results.", "values": {"band_gap_eV": 2.82, "gap_type": "indirect", "valence_top_at": "zone-boundary point k = (1, 0, 0)", "conduction_bottom_at": "near k = (0.22, 0.44, 0.33)", "least_direct_gap_eV": 3.2, "least_direct_gap_at": "near k = (0.77, 0, −0.58)", "band_gap_with_spin_orbit_eV": 2.75, "least_direct_gap_with_spin_orbit_eV": 3.02}, "structure": {"cell": {"a": 10.873, "b": 7.976, "c": 6.895, "beta": 126.9}, "sites": [["In", "2a", 0, -0.0434, 0], ["In", "2b", 0, 0.5, 0.5], ["I", "4c", 0.1672, 0.3182, 0.9162], ["Br", "4c", 0.1757, 0.6782, 0.4551]], "relaxed_in": "r²SCAN+rVV10", "starting_structure": "a calculated one from the Alexandria database"}, "ground_state": {"method": "r²SCAN+rVV10", "program": "dft", "energy_above_hull_meV_per_atom": 48, "band_gap_eV": 2.34, "band_gap_with_spin_orbit_eV": 2.28, "magnetic_order": "none"}, "notes_on_the_results": {"notes": ["The remaining notes are on the crystal's structure and ground state.", "The crystal's relaxation moved far from the starting structure.", "Another structure of this formula, one from Alexandria in space group C2 too but with its atoms arranged differently, lies 7 meV per atom below the crystal."]}, "run_times": {"this_property": ["HSE06 single point with band energies, 2 runs (6 atoms): 16 s (18 k-points, bands at 3 k-points) and 27 s (48 k-points, bands at 6 k-points) on 16 vCPUs (Intel Xeon).", "HSE06+SOC single point with band energies (6 atoms, 18 k-points, bands at 3 k-points): 2.1 min on 16 vCPUs (Intel Xeon).", "Together these used 45 vCPU-minutes."]}}